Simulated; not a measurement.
{"material": "amorphous SiO₂/largely crystalline HfO₂ with an oxide layer of 50% Ba and 50% Mg, at 10.9×10¹⁴ cations/cm²", "family": "thinner and thicker dipole layers between amorphous silica and largely crystalline hafnia", "design": {"dopant": "Ba", "codopant": "Mg", "share": 50, "cations": 12}, "added_cations_1e14_per_cm2": {"Ba": 5.44, "Mg": 5.44}, "method": "Learned potentials made this structure. NEP89 quenched the two films, and PET-MAD relaxed them, and then, with every mass set to 25 u, melted the middle of the stack at 5000 K, held it at 3200 K for 4.5 ps, cooled it to 1400 K in 9 ps and then to 100 K, and relaxed it. r²SCAN at 500 eV (PAW, Γ point, dipole correction) then relaxed it for up to 12 steps, towards 0.12 eV/Å. Atoms tagged 0 stayed where the potentials put them, and those tagged 2 moved as one body. The undoped stacks' and crystalline oxides' values were calculated beforehand in the DFT code, with the same PAW files. A threshold shift is the vacuum step of a blank, which is the same stack with a layer of HfO₂, less this stack's. The blank's layer has as many cations as this one. What HSE06 adds to the blank is taken from a blank with eight. No cell was tested for whether bonds still join the silica to the hafnia.", "check_against_measurements": "At this dose the method failed its check. With La, Al and Y, mean shifts from the blank were 0.37 V off, where predicting no shift gives 0.29, though the three came out in the measured order. From the stack with no layer, which wasn't the check's zero, they were 0.20 V off. The measured values were interpolated or scaled from other doses, and the other elements and quantities are unchecked at this one. No measured shift was compared for Ba. Measured with Mg alone, in other stacks: −0.2 V (Ritzenthaler et al., ICICDT 2015) and −0.5 V (Sato et al., VLSI Symposium 2008), both at unknown doses.", "limits": "There is no silicon channel, gate metal or fixed charge, and the layer was put at the interface by hand. The potentials have no explicit long-range electrostatics. PET-MAD's energies favour large dipoles more than r²SCAN's do, so it probably exaggerates differences between layers. The slab's free faces can set its gap. The melt's height is fixed by an assumed volume for each oxide, which the added thickness mostly repeats.", "note": "This is one small glass. Its step scatters from glass to glass by 0.6 to 1.2 V, depending on the layer, so only the mean of many is a prediction. A state's shares are as the DFT code divides it among the atoms, and another division would give other shares.", "zero_of_the_shifts": "The blank only adds HfO₂ to HfO₂, which should shift nothing, yet its vacuum step lies 0.41 ± 0.05 V from that of the stack with no layer, for an unknown cause. So the zero of these shifts is unsure by about that much, and those from the blank were mostly more negative than the measured ones.", "threshold_shift_of_all_cells_V": {"mean": -1.386, "standard_error": 0.094, "cells": 127, "mean_from_the_stack_with_no_layer": -0.976}, "r2SCAN": {"vacuum_step_hafnia_less_silica_eV": 0.116, "slab_gap_eV": 3.65, "highest_filled_state_shares": {"O": 0.94, "Si": 0.0, "Hf": 0.04, "Mg": 0.01, "Ba": 0.01}, "lowest_empty_state_shares": {"O": 0.65, "Si": 0.21, "Hf": 0.01, "Mg": 0.03, "Ba": 0.09}, "threshold_shift_V": -1.975, "largest_force_left_eV_per_angstrom": 0.719, "dopants": {"Ba": {"effective_coordination_number": 5.23, "oxygen_bond_angstrom": 2.694, "share_of_its_oxygens_on_Si": 0.44, "share_of_its_oxygens_on_Hf": 0.56}, "Mg": {"effective_coordination_number": 3.86, "oxygen_bond_angstrom": 1.991, "share_of_its_oxygens_on_Si": 0.43, "share_of_its_oxygens_on_Hf": 0.52}}, "Si_O_Si_bridges": 43, "oxygens_on_one_Si": 10, "O_O_bonds": 0}, "structure_from_the_learned_potentials": {"cell_angstrom": [10.5, 10.5, 30.0], "elements": "O Si O O O O Si O O O Si O O Si O O Si Si Si O O Si O O O Si Si O Si O O O Si O O Si Si O O Si O Si O Si O O O O Si Si O O Si O O Si O O Si O O O O O O O Si O O O Si O O O Hf O O O O O Hf O O Hf O O Hf O O O Hf O O O Hf O O O Hf O Hf O O O O O O O O O O O Hf O O Hf Hf Hf O O Hf O O Hf Hf Hf Hf Hf Hf Hf O O O Hf Hf Hf O O O O O O Hf O O O Mg Mg O O Ba Ba Mg O O O O O Ba Mg O Mg Ba Ba Mg O O Ba", "tags": "010010001011001101110100101100110100100110001000000100100001011101101111112212221112112212212112212111222112122222112122222121222111111121111212111111111111111111111111", "positions_angstrom": [[7.891, 5.193, 6.376], [9.315, 1.923, 10.55], [6.822, 0.282, 8.105], [1.609, 0.13, 8.056], [2.754, 3.902, 12.007], [0.536, 1.276, 5.934], [8.693, 3.921, 7.04], [8.406, 7.182, 8.077], [2.801, 9.695, 11.707], [0.491, 7.145, 7.969], [9.003, 4.667, 10.115], [7.846, 1.827, 9.915], [2.058, 3.404, 5.426], [9.74, 7.282, 9.015], [9.879, 6.016, 10.096], [6.944, 9.08, 10.081], [4.563, 2.6, 8.314], [3.223, 8.039, 11.846], [1.492, 2.612, 15.101], [7.506, 4.741, 10.67], [5.439, 8.671, 7.809], [8.984, 0.097, 13.009], [3.94, 5.146, 5.287], [1.858, 6.798, 5.696], [3.132, 5.263, 9.815], [4.308, 0.776, 5.985], [6.298, 5.801, 10.792], [10.234, 10.044, 13.819], [6.03, 9.64, 8.959], [7.02, 7.79, 5.903], [4.165, 1.308, 11.973], [2.194, 1.242, 10.234], [7.302, 1.797, 8.371], [9.384, 8.404, 10.148], [4.41, 7.724, 5.541], [0.564, 7.515, 6.373], [7.996, 8.397, 11.043], [9.622, 7.086, 5.745], [4.414, 2.258, 5.237], [3.769, 4.202, 10.834], [9.627, 0.94, 11.75], [1.221, 1.483, 8.858], [6.127, 2.892, 8.412], [3.434, 6.524, 6.023], [5.543, 6.336, 9.456], [3.928, 3.719, 7.36], [5.436, 10.142, 5.628], [4.317, 1.161, 7.577], [8.194, 6.815, 6.496], [3.628, 3.622, 5.771], [8.135, 2.38, 7.087], [1.948, 7.466, 12.634], [0.884, 2.815, 6.355], [3.536, 6.479, 7.633], [10.204, 1.491, 9.284], [1.424, 10.497, 6.434], [8.848, 4.271, 8.6], [2.868, 0.084, 5.698], [5.616, 8.594, 6.192], [9.715, 3.466, 10.968], [0.703, 9.109, 6.115], [7.196, 7.024, 11.495], [5.159, 4.869, 11.539], [4.726, 10.3, 9.786], [10.112, 3.799, 6.266], [4.1, 2.917, 9.837], [3.904, 6.536, 9.211], [1.507, 2.741, 7.871], [4.544, 7.852, 12.739], [8.191, 9.26, 12.384], [3.61, 0.344, 10.825], [3.439, 7.736, 10.201], [1.846, 9.323, 15.493], [4.711, 9.834, 19.703], [10.139, 0.601, 23.234], [8.392, 9.985, 22.947], [6.724, 0.517, 21.148], [6.64, 9.663, 24.759], [8.39, 7.262, 22.755], [8.387, 2.012, 22.747], [10.045, 4.632, 19.343], [6.48, 2.913, 20.304], [9.372, 3.599, 17.653], [4.889, 8.516, 24.336], [9.368, 8.707, 20.097], [7.047, 2.704, 15.999], [1.388, 8.518, 24.339], [1.388, 4.739, 22.949], [3.052, 5.043, 21.058], [4.888, 9.986, 22.944], [8.388, 3.263, 24.333], [6.756, 5.787, 21.159], [8.389, 4.737, 22.947], [8.931, 6.161, 18.634], [8.386, 6.998, 20.421], [3.14, 1.97, 24.703], [3.143, 7.222, 24.712], [3.455, 6.213, 17.558], [6.639, 5.85, 23.238], [0.718, 0.02, 18.622], [5.581, 6.78, 17.849], [5.594, 1.483, 18.218], [4.886, 4.738, 22.948], [6.636, 7.222, 24.706], [6.638, 1.971, 24.701], [4.615, 6.591, 19.821], [3.926, 3.016, 19.88], [4.885, 7.263, 22.752], [1.991, 8.241, 19.81], [4.886, 2.012, 22.747], [10.135, 1.969, 24.706], [1.388, 9.987, 22.946], [3.138, 0.601, 23.232], [1.385, 7.265, 22.757], [9.526, 0.732, 16.416], [8.323, 1.817, 20.717], [8.39, 8.515, 24.338], [10.401, 1.748, 17.863], [3.137, 9.664, 24.759], [1.385, 2.014, 22.749], [4.887, 3.263, 24.333], [10.14, 9.662, 24.762], [10.136, 7.22, 24.715], [2.641, 6.424, 19.476], [10.138, 5.853, 23.241], [2.225, 2.924, 20.908], [1.387, 3.265, 24.335], [6.64, 0.6, 23.231], [3.137, 5.853, 23.24], [9.117, 6.361, 16.37], [10.054, 5.951, 21.025], [3.014, 1.021, 21.104], [6.979, 6.296, 16.569], [6.948, 2.928, 17.949], [5.257, 4.595, 20.373], [5.019, 1.21, 20.23], [6.638, 4.411, 24.761], [5.887, 4.647, 18.45], [6.766, 7.78, 19.323], [8.384, 1.504, 18.73], [1.518, 2.079, 16.666], [10.138, 4.41, 24.763], [0.562, 9.583, 20.304], [3.137, 4.411, 24.763], [0.854, 2.774, 19.569], [1.372, 5.144, 18.694], [1.939, 4.936, 16.836], [1.686, 10.025, 13.695], [2.409, 3.969, 15.151], [0.592, 6.085, 16.016], [3.089, 7.254, 15.098], [0.392, 5.354, 13.411], [8.803, 2.123, 15.232], [2.128, 1.491, 14.04], [9.007, 3.591, 20.594], [10.48, 2.944, 14.597], [8.714, 6.017, 14.466], [5.134, 8.359, 16.704], [7.461, 9.749, 17.85], [2.368, 2.113, 12.247], [9.013, 8.306, 16.252], [5.256, 8.26, 20.691], [5.583, 2.383, 13.89], [6.788, 7.666, 14.351], [10.387, 9.574, 15.763], [10.068, 0.69, 21.153], [7.92, 1.032, 13.767], [3.234, 10.227, 17.544]]}, "structure_after_r2SCAN": {"cell_angstrom": [10.5, 10.5, 30.0], "elements": "O Si O O O O Si O O O Si O O Si O O Si Si Si O O Si O O O Si Si O Si O O O Si O O Si Si O O Si O Si O Si O O O O Si Si O O Si O O Si O O Si O O O O O O O Si O O O Si O O O Hf O O O O O Hf O O Hf O O Hf O O O Hf O O O Hf O O O Hf O Hf O O O O O O O O O O O Hf O O Hf Hf Hf O O Hf O O Hf Hf Hf Hf Hf Hf Hf O O O Hf Hf Hf O O O O O O Hf O O O Mg Mg O O Ba Ba Mg O O O O O Ba Mg O Mg Ba Ba Mg O O Ba", "tags": "010010001011001101110100101100110100100110001000000100100001011101101111112212221112112212212112212111222112122222112122222121222111111121111212111111111111111111111111", "positions_angstrom": [[7.891, 5.193, 6.376], [9.31, 1.872, 10.554], [6.822, 0.282, 8.105], [1.609, 0.13, 8.056], [2.709, 3.82, 12.008], [0.536, 1.276, 5.934], [8.693, 3.921, 7.04], [8.406, 7.182, 8.077], [2.944, 9.687, 11.653], [0.491, 7.145, 7.969], [8.965, 4.647, 10.119], [7.839, 1.81, 9.912], [2.058, 3.404, 5.426], [9.74, 7.282, 9.015], [9.848, 5.994, 10.087], [6.939, 8.934, 9.977], [4.563, 2.6, 8.314], [3.191, 8.027, 11.703], [1.339, 2.064, 15.003], [7.449, 4.688, 10.623], [5.439, 8.671, 7.809], [8.921, -0.011, 12.951], [3.94, 5.146, 5.287], [1.858, 6.798, 5.696], [3.087, 5.246, 9.856], [4.308, 0.776, 5.985], [6.246, 5.757, 10.789], [10.098, 9.717, 13.669], [6.03, 9.64, 8.959], [7.02, 7.79, 5.903], [4.233, 1.361, 11.96], [2.223, 1.228, 10.201], [7.302, 1.797, 8.371], [9.385, 8.388, 10.158], [4.41, 7.724, 5.541], [0.564, 7.515, 6.373], [7.962, 8.338, 11.011], [9.622, 7.086, 5.745], [4.414, 2.258, 5.237], [3.724, 4.15, 10.845], [9.602, 0.828, 11.696], [1.221, 1.483, 8.858], [6.127, 2.892, 8.412], [3.434, 6.524, 6.023], [5.48, 6.299, 9.468], [3.928, 3.719, 7.36], [5.436, 10.142, 5.628], [4.317, 1.161, 7.577], [8.194, 6.815, 6.496], [3.628, 3.622, 5.771], [8.135, 2.38, 7.087], [1.86, 7.605, 12.503], [0.884, 2.815, 6.355], [3.536, 6.479, 7.633], [10.201, 1.512, 9.267], [1.424, 10.497, 6.434], [8.848, 4.271, 8.6], [2.868, 0.084, 5.698], [5.616, 8.594, 6.192], [9.659, 3.432, 10.979], [0.703, 9.109, 6.115], [7.2, 6.948, 11.458], [5.134, 4.789, 11.537], [4.788, 10.351, 9.79], [10.112, 3.799, 6.266], [4.081, 2.909, 9.818], [3.854, 6.503, 9.208], [1.507, 2.741, 7.871], [4.491, 7.552, 12.506], [8.014, 9.234, 12.321], [3.65, 0.405, 10.814], [3.316, 7.763, 10.053], [1.633, 8.761, 15.332], [4.477, 9.209, 19.406], [9.873, -0.087, 22.951], [8.126, 9.297, 22.664], [6.502, -0.137, 20.84], [6.374, 8.975, 24.476], [8.124, 6.573, 22.472], [8.121, 1.324, 22.465], [9.791, 4.013, 18.982], [6.068, 2.257, 20.254], [9.253, 2.919, 17.263], [4.622, 7.828, 24.053], [9.24, 7.982, 19.942], [6.897, 2.346, 15.939], [1.122, 7.829, 24.057], [1.122, 4.051, 22.667], [2.796, 4.423, 20.804], [4.622, 9.298, 22.662], [8.122, 2.575, 24.051], [6.48, 5.162, 20.89], [8.123, 4.048, 22.664], [8.753, 5.6, 18.29], [8.139, 6.337, 20.144], [2.874, 1.282, 24.42], [2.877, 6.534, 24.429], [3.228, 5.64, 17.275], [6.373, 5.162, 22.956], [0.594, -0.623, 18.424], [5.329, 6.156, 17.589], [5.451, 0.92, 18.057], [4.62, 4.05, 22.665], [6.369, 6.534, 24.424], [6.372, 1.283, 24.418], [4.357, 5.986, 19.553], [3.592, 2.376, 19.601], [4.619, 6.575, 22.469], [1.758, 7.573, 19.614], [4.62, 1.324, 22.464], [9.869, 1.281, 24.423], [1.122, 9.299, 22.664], [2.872, -0.087, 22.95], [1.119, 6.577, 22.474], [9.35, 0.176, 16.212], [8.019, 1.207, 20.465], [8.124, 7.827, 24.055], [10.194, 1.057, 17.723], [2.871, 8.975, 24.477], [1.119, 1.326, 22.467], [4.621, 2.575, 24.05], [9.874, 8.974, 24.48], [9.87, 6.532, 24.433], [2.404, 5.797, 19.204], [9.872, 5.165, 22.958], [1.938, 2.314, 20.692], [1.121, 2.577, 24.053], [6.374, -0.088, 22.949], [2.871, 5.165, 22.957], [8.866, 5.813, 16.106], [9.736, 5.127, 20.737], [2.71, 0.363, 20.827], [6.727, 5.686, 16.297], [6.816, 2.408, 17.882], [4.955, 3.967, 20.165], [4.727, 0.591, 19.997], [6.372, 3.723, 24.478], [5.642, 4.054, 18.263], [6.548, 7.141, 19.05], [8.212, 0.768, 18.517], [1.33, 1.573, 16.572], [9.872, 3.722, 24.48], [0.388, 8.963, 20.121], [2.87, 3.723, 24.48], [0.411, 2.191, 19.517], [1.178, 4.46, 18.432], [1.731, 4.372, 16.583], [1.529, 9.521, 13.497], [2.284, 3.409, 14.938], [0.342, 5.531, 15.782], [2.911, 6.766, 14.855], [0.221, 4.879, 13.29], [8.734, 1.862, 15.322], [2.0, 0.943, 13.991], [8.191, 3.049, 19.69], [10.38, 2.483, 14.428], [8.436, 5.378, 14.211], [4.931, 7.768, 16.43], [7.115, 9.198, 17.632], [2.499, 2.036, 12.516], [8.739, 7.755, 15.91], [4.999, 7.635, 20.415], [5.903, 2.598, 13.713], [6.641, 7.355, 14.219], [10.182, 9.034, 15.544], [9.774, 0.051, 20.886], [7.902, 0.966, 13.69], [3.036, 9.766, 17.24]]}, "run_times": ["melt and quench of 2 cells with the learned potential PET-MAD, 64 runs (168 atoms): 2,081 to 5,093 s each on 4 vCPUs (AMD EPYC, Intel Xeon).", "r²SCAN relaxation, 127 runs (168 atoms): 87 to 958 s each on 16 vCPUs (AMD EPYC, Intel Xeon).", "HSE06 single point, 4 runs (168 atoms): 447 to 773 s each on 16 vCPUs (AMD EPYC, Intel Xeon)."]}